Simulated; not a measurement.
{"formula": "Ca2MgP2", "space_group": "Cmc2_1", "property": "spontaneous polarisation and its reversal", "method": {"name": "r²SCAN, by the Berry phase along a path from a relaxed non-polar structure, at 0 K", "program": "The DFT code, with our own scripts for that structure, the path, the branch and the barrier", "known_error": "In our tests on 22 ferroelectric phases, the polarisation at 0 K was typically 28% from the one measured at finite temperature and usually too high, by half or more in all five with barriers under 5 meV per atom. At worst it was 6.6 times the measured one in SrBi₂Ta₂O₉ and 3.5 times in Sn₂P₂S₆, or 1.9 and 2.3 times other published values, which we took up only after seeing those misses. No measurement tests the barrier or the field."}, "notes": ["The polarisation is the change from the reference, a non-polar structure halfway to the reversed crystal, on the one branch that the Berry phase follows over 7 points of a path from there to the crystal, which are interpolated and not relaxed. It is the charge that this route carries, and one that moves other atoms, or turns whole molecules, can give another size or the opposite sign.", "The reference was relaxed with its symmetry held, and is given with its own axes, origin and order of sites.", "The shifts of the crystal's sites run from the reference to the crystal, and are measured from the mean of the P atoms.", "The reference is the top of the path. Another route could be easier.", "The ideal field comes from the path's steepest slope of the energy against the polarisation, with the whole crystal turning over at once. Real crystals switch at far lower fields, by moving the walls between domains, if they don't break down first.", "Of four far references that were found, DFT was given only the two that a learned potential, PET-OMat, chose after relaxing each itself. No value here is the potential's.", "References were sought only in the crystal's primitive cell. An antipolar order that needs a larger cell wasn't tried, and could lie far lower, even below the crystal.", "The remaining notes are on the crystal's structure and ground state.", "The gap in r²SCAN is typically 20 to 30% too narrow, by our tests."], "caution": "Some of these results are doubtful; see the notes after them.", "values": {"spontaneous_polarisation_μC_per_cm2": 13.1, "switching_barrier_upper_bound_meV_per_atom": 88.0, "polar_well_depth_upper_bound_meV_per_atom": 88.0, "ideal_switching_field_upper_bound_MV_per_cm": 80.7, "its_components_along_the_axes_μC_per_cm2": {"c": -13.2}, "quanta_between_branches_μC_per_cm2": {"c": 48.5}, "shifts_along_the_polarisation_Å": {"Ca1": 0.14, "Ca2": -0.49, "Mg": 0.83, "P1": 0.18, "P2": -0.18}, "reference_band_gap_eV": 0.42, "reference_energy_above_the_crystal_meV_per_atom": 88.0, "reference_structure": {"space_group": "Cmcm", "cell": {"a": 4.323, "b": 16.129, "c": 6.556}, "sites": [["Ca", "4a", 0, 0, 0], ["Ca", "4c", 0, 0.1957, 0.25], ["Mg", "4c", 0, 0.4, 0.25], ["P", "4c", 0, 0.5634, 0.25], ["P", "4c", 0, 0.8274, 0.25]]}}, "structure": {"cell": {"a": 4.175, "b": 15.83, "c": 7.132}, "sites": [["Ca", "4a", 0, 0.0371, 0], ["Ca", "4a", 0, 0.2021, 0.3394], ["Mg", "4a", 0, 0.4029, 0.1541], ["P", "4a", 0, 0.1757, 0.7454], ["P", "4a", 0, 0.44, 0.7952]], "relaxed_in": "r²SCAN", "starting_structure": "a calculated one, made by putting other elements into a structure from the Materials Project or the Crystallography Open Database and relaxing it with the learned potential PET-OMat"}, "ground_state": {"method": "r²SCAN", "program": "dft", "energy_above_hull_meV_per_atom": 0, "magnetic_order": "none"}, "notes_on_the_results": {"notes": ["The path has a gap at every point that was calculated.", "The search went on to far references, which take a large shear, or a shift of over 1.2 Å for some atom or 0.56 Å as a root mean square. Their paths' values are printed only for comparison, since a real crystal may well not switch by so long a route.", "A far one, in space group P2_1/c, lies 279 meV per atom above the crystal. Its unrelaxed path's barrier is 325 meV per atom, and it carries 83.8 μC/cm².", "A far one, in space group P2_1/c, lies 255 meV per atom above the crystal. Its unrelaxed path's barrier is 331 meV per atom, and it carries 13.1 μC/cm²."]}, "run_times": {"this_property": ["r²SCAN relaxation, 4 runs (10 atoms): from 8 s (36 k-points, 2 steps) to 56 s (54 k-points, 11 steps) on 4 vCPUs, summing to 2.0 min.", "r²SCAN relaxation, 2 runs (10 atoms): 5 s (72 k-points, 2 steps) and 20 s (120 k-points, 4 steps) on 16 vCPUs (Intel Xeon).", "r²SCAN single point, 3 runs (10 atoms): from 12 s (160 k-points) to 14 s (144 k-points) on 4 vCPUs, summing to 39 s.", "r²SCAN single point with band energies, 3 runs (10 atoms): from 8 s (135 k-points, bands at 124 k-points) to 12 s (90 k-points, bands at 174 k-points) on 16 vCPUs (Intel Xeon), summing to 31 s.", "r²SCAN single point with band energies, 4 runs (10 atoms): from 7 s (36 k-points, bands at 20 k-points) to 20 s (36 k-points, bands at 10 k-points) on 4 vCPUs (AMD EPYC), summing to 42 s.", "r²SCAN single point with Berry-phase polarisation, 8 runs (10 atoms): from 11 s (320 k-points) to 57 s (405 k-points) on 4 vCPUs, summing to 3.3 min.", "r²SCAN single point with Berry-phase polarisation, 20 runs (10 atoms): from 11 s to 30 s (both of those: 320 k-points) on 16 vCPUs, summing to 5.7 min.", "The learned potential PET-OMat, screening of polarisation-switching paths (10 atoms, 4 paths): 19 s on 4 vCPUs (AMD EPYC).", "Together these used 2.2 vCPU-hours."]}}